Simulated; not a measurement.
{"formula": "PbMoO4", "space_group": "I4_1/a", "property": "relaxed structure and ground state", "method": {"name": "BEEF-vdW", "program": "VASP 6.6.1", "in_general": "The crystal is relaxed with density functional theory in VASP, a plane-wave PAW code, using BEEF-vdW, a nonlocal van der Waals functional that was trained on molecules, solids and surfaces, with spin. DFT starts from a learned potential's guess (PET-MAD or PET-OMat) where that lies near the starting structure, and from the starting structure too where the guess goes far. A few collinear magnetic orders are tried wherever a moment survives, and the relaxation keeps the starting symmetry unless such an order lowers it. All this is at 0 K, for perfectly ordered crystals, without zero-point energy, spin–orbit coupling or a Hubbard U. VASP gives the energies, forces and stresses, and our own optimiser moves the atoms and the cell, with the stress corrected for the finite cutoff.", "caveats": ["Spin–orbit coupling, which is left out, may narrow this gap. In our tests on 186 insulators with lead, pooled over methods from PBE and r²SCAN to hybrids and G₀W₀, it took 0.3 eV off the gap in the median, and up to 1.4."]}, "structure": {"origin_choice": 2, "cell": {"a": 5.54, "c": 12.447}, "sites": [["Pb", "4a", 0, 0.25, 0.125], ["Mo", "4b", 0, 0.25, 0.625], ["O", "16f", 0.1324, 0.0156, 0.7042]], "relaxed_in": "BEEF-vdW", "starting_structure": "a measured one from the Crystallography Open Database", "before_relaxation": {"space_group": "I4_1/a", "origin_choice": 2, "cell": {"a": 5.431, "c": 12.106}, "sites": [["Pb", "4a", 0, 0.25, 0.125], ["Mo", "4b", 0, 0.25, 0.625], ["O", "16f", 0.1366, 0.0148, 0.7061]]}}, "values": {"volume_Å3_per_atom": 15.92, "density_g_per_cm3": 6.38, "formation_energy_eV_per_atom": -1.877, "band_gap_eV": 2.96, "least_direct_gap_eV": 3.04, "magnetic_order": "none"}, "measured": ["Measured at an unlisted temperature: a = 5.431 Å and c = 12.106 Å (Leciejewicz, Zeitschrift für Kristallographie 121, 158, 1965; COD 9008105). The relaxed volume is 7.0% larger. In the measured cell, the relaxed fractional coordinates put every atom within 0.04 Å of its measured place."], "notes_on_the_results": {"notes": ["Relaxed PbMoO₄: space group I4_1/a, 12 atoms in the primitive cell, 15.92 Å³ per atom, 6.38 g/cm³", "Neighbours: Pb has 8 O (4 at 2.69 and 4 at 2.70 Å) [PbO₈ triangular dodecahedron]. Mo has 4 O at 1.79 Å [MoO₄ tetrahedron]. O has 1 Mo at 1.79 Å and 2 Pb at 2.69 and 2.70 Å. The shortest Pb–Mo distance is 3.92 Å.", "Formation energy: −1.877 eV per atom, from fcc Pb (space group Fm-3m), bcc Mo (space group Im-3m) and O₂ molecules.", "Magnetism: no moments survive from a start with parallel spins.", "Band gap (BEEF-vdW): 2.96 eV, indirect, from a point near k = (0.36, 0.38, 0) to a point near k = (0.48, 0.04, 0). The least direct gap is 3.04 eV, at a point near k = (0.46, 0.04, 0). Spin–orbit coupling, which is left out, may narrow this gap. In our tests on 186 insulators with lead, pooled over methods from PBE and r²SCAN to hybrids and G₀W₀, it took 0.3 eV off the gap in the median, and up to 1.4. Here k is in the reciprocal axes of the conventional cell."]}, "run_times": {"this_calculation": ["VASP, BEEF-vdW single point (12 atoms, 32 k-points, spin-polarised, light settings): 69 s on 16 vCPUs (AMD EPYC).", "The learned potential PET-OMat, finite-difference Hessian to precondition DFT's relaxation, 2 runs (12 atoms): 10 s each on 4 vCPUs (AMD EPYC).", "VASP, BEEF-vdW relaxation, 2 runs (12 atoms): 2.5 min (32 k-points, 4 steps) and 3.3 min (128 k-points, 3 steps) on 16 vCPUs (AMD EPYC).", "VASP, BEEF-vdW single point with band energies (12 atoms, 4×4×4 k-mesh, bands at 66 k-points): 2.1 min on 16 vCPUs (AMD EPYC).", "Together these used 2.4 vCPU-hours."]}}